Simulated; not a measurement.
{"series": "Ions by the loss of F from SbF₃₋ₙBrₙ, in the gas", "what_changes": "the number of F ligands that Br replaces, n", "about": "These values are gathered from the members' own records, and the series may have further members that aren't given here. A pair of members is compared in the methods that have both. The methods disagree on it if two put it in opposite orders, each by more than any stated margin, and it's otherwise too close to tell if one is within that margin. Signs are counted likewise. A percentage is null where the mean size is within the margin. Agreement between methods doesn't show that they're right.", "quantities": [{"quantity": "the threshold at 0 K of dissociative attachment, with the electron on what is lost, in eV", "methods_and_checks": ["A threshold is the least energy that an electron has to bring for the parts at rest, with no barrier or resonance calculated, and a negative one means that the step gives out energy. Single points in PySCF, in a triple-zeta basis with diffuse functions (quadruple zeta for CCSD(T)), on ωB97X-D3(BJ) structures, with a shared spin–orbit shift and, unless the value is vertical, zero-point energy. A member may never have been made. Each ion has the lowest form that any start reached. Other isomers weren't searched for, and may lie lower. Thresholds of attachment aren't checked against measurements."], "members": [{"member": "e⁻ + SbF3 → SbF2 + F⁻", "ωB97M-V": 1.6, "PBE0-D3(BJ)": 1.6, "r²SCAN-D4": 1.69, "B2GP-PLYP-D3(BJ)": 1.58, "CCSD(T)": 1.71}, {"member": "e⁻ + SbF2Br → SbFBr + F⁻", "ωB97M-V": 1.38, "PBE0-D3(BJ)": 1.38, "r²SCAN-D4": 1.47, "B2GP-PLYP-D3(BJ)": 1.36, "CCSD(T)": 1.48}, {"member": "e⁻ + SbFBr2 → SbBr2 + F⁻", "ωB97M-V": 1.17, "PBE0-D3(BJ)": 1.17, "r²SCAN-D4": 1.26, "B2GP-PLYP-D3(BJ)": 1.14, "CCSD(T)": 1.25}], "agreement": {"margin": 0.05, "all methods": {"on_each_member's_sign": {"agree": 3, "disagree": 0}, "on_each_pair's_order": {"agree": 3, "disagree": 0}}, "PBE0-D3(BJ) against ωB97M-V": {"on_each_member's_sign": {"agree": 3, "disagree": 0}, "on_each_pair's_order": {"agree": 3, "disagree": 0}, "mean_difference": 0.0, "mean_absolute_difference_as_percent_of_the_mean_size": 0.0, "mean_absolute_difference_in_changes_between_members_as_percent_of_their_mean_size": 0.0}, "r²SCAN-D4 against ωB97M-V": {"on_each_member's_sign": {"agree": 3, "disagree": 0}, "on_each_pair's_order": {"agree": 3, "disagree": 0}, "mean_difference": 0.09, "mean_absolute_difference_as_percent_of_the_mean_size": 6.5, "mean_absolute_difference_in_changes_between_members_as_percent_of_their_mean_size": 0.0}, "B2GP-PLYP-D3(BJ) against ωB97M-V": {"on_each_member's_sign": {"agree": 3, "disagree": 0}, "on_each_pair's_order": {"agree": 3, "disagree": 0}, "mean_difference": -0.0233, "mean_absolute_difference_as_percent_of_the_mean_size": 1.7, "mean_absolute_difference_in_changes_between_members_as_percent_of_their_mean_size": 2.3}, "CCSD(T) against ωB97M-V": {"on_each_member's_sign": {"agree": 3, "disagree": 0}, "on_each_pair's_order": {"agree": 3, "disagree": 0}, "mean_difference": 0.0967, "mean_absolute_difference_as_percent_of_the_mean_size": 7.0, "mean_absolute_difference_in_changes_between_members_as_percent_of_their_mean_size": 7.0}}}, {"quantity": "the threshold at 0 K of dissociative ionisation, in eV", "methods_and_checks": ["A threshold is the least energy that an electron has to bring for the parts at rest, with no barrier or resonance calculated, and a negative one means that the step gives out energy. Single points in PySCF, in a triple-zeta basis with diffuse functions (quadruple zeta for CCSD(T)), on ωB97X-D3(BJ) structures, with a shared spin–orbit shift and, unless the value is vertical, zero-point energy. A member may never have been made. Each ion has the lowest form that any start reached. Other isomers weren't searched for, and may lie lower. The check that follows covers only the members that are marked as within it. On 16 measured thresholds of dissociative ionisation (of halomethanes, three hydrides and three carbonyls), ωB97M-V is off by a mean of 0.25 eV (2.1%), which passes the limit of 3% that was set beforehand, as do its trends."], "members": [{"member": "e⁻ + SbF3 → SbF2⁺ + F + 2 e⁻", "ωB97M-V": 13.59, "PBE0-D3(BJ)": 13.52, "r²SCAN-D4": 13.68, "B2GP-PLYP-D3(BJ)": 13.56, "CCSD(T)": 13.64}, {"member": "e⁻ + SbF2Br → SbFBr⁺ + F + 2 e⁻", "ωB97M-V": 13.07, "PBE0-D3(BJ)": 12.95, "r²SCAN-D4": 13.11, "B2GP-PLYP-D3(BJ)": 13.0, "CCSD(T)": 13.1}, {"member": "e⁻ + SbFBr2 → SbBr2⁺ + F + 2 e⁻", "ωB97M-V": 12.65, "PBE0-D3(BJ)": 12.49, "r²SCAN-D4": 12.64, "B2GP-PLYP-D3(BJ)": 12.55, "CCSD(T)": 12.67}], "agreement": {"margin": 0.05, "all methods": {"on_each_member's_sign": {"agree": 3, "disagree": 0}, "on_each_pair's_order": {"agree": 3, "disagree": 0}}, "PBE0-D3(BJ) against ωB97M-V": {"on_each_member's_sign": {"agree": 3, "disagree": 0}, "on_each_pair's_order": {"agree": 3, "disagree": 0}, "mean_difference": -0.117, "mean_absolute_difference_as_percent_of_the_mean_size": 0.9, "mean_absolute_difference_in_changes_between_members_as_percent_of_their_mean_size": 9.6}, "r²SCAN-D4 against ωB97M-V": {"on_each_member's_sign": {"agree": 3, "disagree": 0}, "on_each_pair's_order": {"agree": 3, "disagree": 0}, "mean_difference": 0.04, "mean_absolute_difference_as_percent_of_the_mean_size": 0.4, "mean_absolute_difference_in_changes_between_members_as_percent_of_their_mean_size": 10.6}, "B2GP-PLYP-D3(BJ) against ωB97M-V": {"on_each_member's_sign": {"agree": 3, "disagree": 0}, "on_each_pair's_order": {"agree": 3, "disagree": 0}, "mean_difference": -0.0667, "mean_absolute_difference_as_percent_of_the_mean_size": 0.5, "mean_absolute_difference_in_changes_between_members_as_percent_of_their_mean_size": 7.4}, "CCSD(T) against ωB97M-V": {"on_each_member's_sign": {"agree": 3, "disagree": 0}, "on_each_pair's_order": {"agree": 3, "disagree": 0}, "mean_difference": 0.0333, "mean_absolute_difference_as_percent_of_the_mean_size": 0.3, "mean_absolute_difference_in_changes_between_members_as_percent_of_their_mean_size": 3.2}}}, {"quantity": "the threshold at 0 K of dissociative attachment, with the electron on what remains, in eV", "methods_and_checks": ["A threshold is the least energy that an electron has to bring for the parts at rest, with no barrier or resonance calculated, and a negative one means that the step gives out energy. Single points in PySCF, in a triple-zeta basis with diffuse functions (quadruple zeta for CCSD(T)), on ωB97X-D3(BJ) structures, with a shared spin–orbit shift and, unless the value is vertical, zero-point energy. A member may never have been made. Each ion has the lowest form that any start reached. Other isomers weren't searched for, and may lie lower. Thresholds of attachment aren't checked against measurements."], "members": [{"member": "e⁻ + SbF3 → SbF2⁻ + F", "ωB97M-V": 3.52, "PBE0-D3(BJ)": 3.48, "r²SCAN-D4": 3.7, "B2GP-PLYP-D3(BJ)": 3.6, "CCSD(T)": 3.65}, {"member": "e⁻ + SbF2Br → SbFBr⁻ + F", "note": "The methods disagree on the spin of SbFBr⁻: the triplet is lower in PBE0-D3(BJ) and r²SCAN-D4, by up to 0.08 eV. The relaxed SbFBr⁻ is taken as the singlet in every method.", "ωB97M-V": 2.99, "PBE0-D3(BJ)": 2.97, "r²SCAN-D4": 3.19, "B2GP-PLYP-D3(BJ)": 3.06, "CCSD(T)": 3.09}, {"member": "e⁻ + SbFBr2 → SbBr2⁻ + F", "note": "The methods disagree on the spin of SbBr2⁻: the singlet is lower in ωB97M-V, by up to 0.03 eV. The relaxed SbBr2⁻ is taken as the triplet in every method.", "ωB97M-V": 2.55, "PBE0-D3(BJ)": 2.42, "r²SCAN-D4": 2.55, "B2GP-PLYP-D3(BJ)": 2.54, "CCSD(T)": 2.6}], "agreement": {"margin": 0.05, "all methods": {"on_each_member's_sign": {"agree": 3, "disagree": 0}, "on_each_pair's_order": {"agree": 3, "disagree": 0}}, "PBE0-D3(BJ) against ωB97M-V": {"on_each_member's_sign": {"agree": 3, "disagree": 0}, "on_each_pair's_order": {"agree": 3, "disagree": 0}, "mean_difference": -0.0633, "mean_absolute_difference_as_percent_of_the_mean_size": 2.1, "mean_absolute_difference_in_changes_between_members_as_percent_of_their_mean_size": 11.3}, "r²SCAN-D4 against ωB97M-V": {"on_each_member's_sign": {"agree": 3, "disagree": 0}, "on_each_pair's_order": {"agree": 3, "disagree": 0}, "mean_difference": 0.127, "mean_absolute_difference_as_percent_of_the_mean_size": 4.2, "mean_absolute_difference_in_changes_between_members_as_percent_of_their_mean_size": 20.6}, "B2GP-PLYP-D3(BJ) against ωB97M-V": {"on_each_member's_sign": {"agree": 3, "disagree": 0}, "on_each_pair's_order": {"agree": 3, "disagree": 0}, "mean_difference": 0.0467, "mean_absolute_difference_as_percent_of_the_mean_size": 1.8, "mean_absolute_difference_in_changes_between_members_as_percent_of_their_mean_size": 9.3}, "CCSD(T) against ωB97M-V": {"on_each_member's_sign": {"agree": 3, "disagree": 0}, "on_each_pair's_order": {"agree": 3, "disagree": 0}, "mean_difference": 0.0933, "mean_absolute_difference_as_percent_of_the_mean_size": 3.1, "mean_absolute_difference_in_changes_between_members_as_percent_of_their_mean_size": 8.2}}}]}